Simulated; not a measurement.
{"formula": "LiZnGe", "space_group": "P-6m2", "property": "electric field gradients and quadrupole couplings", "method": {"name": "r²SCAN", "program": "dft", "known_error": "In our tests on 74 crystals, 83 quadrupole couplings of various elements lay typically 10% from the measured ones, and within 25% four times in five, though small ones can be far off."}, "notes": ["The gradients are for atoms at rest. Vzz is the tensor's principal value of largest size. A coupling is the size of eQVzz/h, for the isotope's tabulated quadrupole moment Q (Stone, IAEA, INDC(NDS)-0833, 2021). A site's number counts its element's sites in the structure's order."], "caution": "Some of these results are doubtful; see the notes after them.", "values": {"sites": {"Li1": {"Vzz_1e21_V_per_m2": 0.01}, "Li2": {"Vzz_1e21_V_per_m2": 0.01}, "Zn1": {"Vzz_1e21_V_per_m2": 10.6, "asymmetry": 0.0, "Vzz_axis": "along c", "isotope": "67Zn", "quadrupole_coupling_size_MHz": 31.3, "highest_NQR_line_MHz": 9.39}, "Zn2": {"Vzz_1e21_V_per_m2": 3.81, "asymmetry": 0.0, "Vzz_axis": "along c (towards a neighbouring Ge)", "isotope": "67Zn", "quadrupole_coupling_size_MHz": 11.3, "highest_NQR_line_MHz": 3.38}, "Ge1": {"Vzz_1e21_V_per_m2": 0.71, "asymmetry": 0.0, "isotope": "73Ge", "quadrupole_coupling_size_MHz": 3.38, "highest_NQR_line_MHz": 0.564}, "Ge2": {"Vzz_1e21_V_per_m2": 3.77, "asymmetry": 0.0, "isotope": "73Ge", "quadrupole_coupling_size_MHz": 17.9, "highest_NQR_line_MHz": 2.98}}}, "structure": {"cell": {"a": 4.23, "c": 9.344}, "sites": [["Li", "1a", 0, 0, 0], ["Li", "2g", 0, 0, 0.3334], ["Zn", "1d", "1/3", "2/3", 0.5], ["Zn", "2i", "2/3", "1/3", 0.2065], ["Ge", "1f", "2/3", "1/3", 0.5], ["Ge", "2h", "1/3", "2/3", 0.1356]], "relaxed_in": "r²SCAN", "starting_structure": "a measured one from the Crystallography Open Database"}, "ground_state": {"method": "r²SCAN", "program": "dft", "energy_above_hull_meV_per_atom": 0, "magnetic_order": "none"}, "notes_on_the_results": {"notes": ["At Li1, Li2, Ge1 and Ge2, a coarser mesh of k-points may change the gradient by up to a quarter, or by 0.04 × 10²¹ V/m² where it is small.", "At Li1 the asymmetry comes out as 0.00, and 7Li's coupling and highest NQR line as 0.01 and 0.005 MHz. Only Vzz is given as a value, and it shows only that the gradient is near zero, since in a metal so small a one may be mostly the k-mesh's noise.", "At Li2 the asymmetry comes out as 0.00, and 7Li's coupling and highest NQR line as 0.0056 and 0.0028 MHz. Only Vzz is given as a value, and it shows only that the gradient is near zero, since in a metal so small a one may be mostly the k-mesh's noise."]}, "run_times": {"this_property": ["r²SCAN single point with electric field gradients (9 atoms, 3,249 k-points): 15 s on 16 vCPUs (AMD EPYC).", "r²SCAN single point with electric field gradients (9 atoms, 1,575 k-points): 27 s on 4 vCPUs (AMD EPYC).", "Together these used 5.8 vCPU-minutes."]}}